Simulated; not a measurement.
{"formula": "La4CuGe3", "space_group": "Pmm2", "property": "a calculation that gave no result", "of": {"calculation": "magnetocrystalline anisotropy", "settings": {"functional": "r2SCAN", "self-consistent": false}}, "method": {"name": "magnetocrystalline anisotropy, for the crystal as relaxed in r²SCAN", "program": "dft"}, "notes": ["The remaining notes are on the crystal's structure and ground state.", "r²SCAN can give a metal moments that are too large, or that the real one lacks, and can choose the wrong order."], "structure": {"cell": {"a": 4.2, "b": 4.465, "c": 11.462}, "sites": [["La", "1a", 0, 0, 0], ["La", "1b", 0, 0.5, 0.4975], ["La", "1c", 0.5, 0, 0.7168], ["La", "1d", 0.5, 0.5, 0.2191], ["Cu", "1a", 0, 0, 0.3037], ["Ge", "1b", 0, 0.5, 0.7839], ["Ge", "1c", 0.5, 0, 0.4283], ["Ge", "1d", 0.5, 0.5, 0.9318]], "relaxed_in": "r²SCAN", "starting_structure": "a calculated one from the Alexandria database"}, "ground_state": {"method": "r²SCAN", "program": "dft", "energy_above_hull_meV_per_atom": 121, "magnetic_order": "ferrimagnetic", "kind_of_order_is_decided_in_this_method": false}, "notes_on_the_results": {"notes": ["The anisotropy is not settled, since the spins' response to spin–orbit coupling could not be solved."]}, "run_times": {"this_calculation": ["r²SCAN single point with force-theorem magnetic anisotropy, stopped by an error (8 atoms, 216 k-points, spin-polarised): 3.5 min on 16 vCPUs (Intel Xeon)."]}}